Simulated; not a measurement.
{"formula": "Cs6AlSb3", "space_group": "P2_1/m", "property": "phonon spectrum", "method": {"name": "harmonic phonons by finite displacements in r²SCAN+rVV10", "program": "The DFT code for the forces and phonopy 4.13 for the interpolation, with our own scripts for the force constants and sums", "known_error": "In our tests of r²SCAN on insulators without moments, the highest optical frequency at Γ, without any longitudinal shift, was typically 1.3% from the measured one (91 crystals) and the entropy at 298 K 1.2% (62), with nine in ten within about 6 and 4%, but one soft polar mode was 30% too low."}, "notes": ["The force constants are from frozen waves at 8 distinct wavevectors, on a superlattice that is at least 12 Å across.", "The LO–TO splitting is from Born charges and ε∞ found by perturbation theory with r²SCAN.", "The optical frequencies at Γ are without the shift of the longitudinal modes.", "The sums over the modes are given whether or not the crystal survives to each temperature, and leave out anharmonicity and thermal expansion.", "An instability between the calculated wavevectors could be missed, as could a weak one to a uniform strain.", "The Debye temperature is that of a Debye spectrum with the same mean frequency, and can lie far from the usual one, which rests on the sound waves.", "The dispersion's lines are in the reciprocal axes of the conventional cell, and run from Γ up to the wave that doubles the primitive cell. A point with * is interpolated, which is least sure for the lowest branches, and can make a real mode imaginary. At ζ = 0 the longitudinal modes have their shift for that direction.", "Wavevectors q are in the reciprocal axes of the conventional cell.", "The values leave out spin–orbit coupling.", "The remaining notes are on the crystal's structure and ground state.", "Without spin–orbit coupling, a narrow gap in r²SCAN+rVV10 of a compound of Sb, Te, Hg or Tl can be too wide as well as too narrow."], "structure": {"cell": {"a": 10.8, "b": 6.486, "c": 12.664, "beta": 101.09}, "sites": [["Cs", "2e", 0.0429, 0.25, 0.0776], ["Cs", "2e", 0.0516, 0.25, 0.4462], ["Cs", "2e", 0.37, 0.25, 0.9823], ["Cs", "2e", 0.3821, 0.25, 0.3262], ["Cs", "2e", 0.3998, 0.25, 0.6348], ["Cs", "2e", 0.7414, 0.25, 0.215], ["Al", "2e", 0.826, 0.25, 0.7209], ["Sb", "2e", 0.0728, 0.25, 0.7678], ["Sb", "2e", 0.6902, 0.25, 0.8762], ["Sb", "2e", 0.7125, 0.25, 0.5182]], "relaxed_in": "r²SCAN+rVV10", "starting_structure": "a measured one from the Crystallography Open Database"}, "values": {"has_imaginary_modes": false, "highest_frequency_cm-1": 328, "optical_frequencies_at_gamma_cm-1": [27, 32, 34, 34, 34, 35, 37, 38, 38, 40, 40, 42, 44, 46, 47, 48, 49, 50, 51, 53, 54, 55, 56, 57, 59, 59, 61, 62, 63, 64, 64, 66, 68, 69, 69, 72, 73, 74, 75, 75, 76, 77, 78, 79, 83, 84, 88, 91, 91, 138, 139, 181, 181, 294, 295, 314, 319], "highest_longitudinal_frequency_at_gamma_cm-1": 328, "frequencies_at_zone_boundary_cm-1": {"q = (0, 0, 1/2)": [18, 18, 19, 24, 28, 29, 33, 34, 35, 36, 38, 39, 40, 40, 44, 44, 45, 47, 48, 48, 50, 52, 52, 53, 53, 56, 57, 57, 58, 62, 64, 64, 64, 65, 67, 68, 69, 71, 73, 74, 75, 76, 76, 78, 78, 80, 81, 84, 84, 86, 92, 92, 138, 139, 181, 181, 297, 297, 315, 322], "q = (1/2, 0, 0)": [18, 18, 22, 26, 27, 30, 34, 34, 35, 36, 37, 38, 39, 40, 41, 42, 46, 46, 48, 50, 50, 51, 53, 54, 55, 56, 57, 60, 60, 61, 64, 64, 65, 65, 67, 68, 69, 71, 72, 73, 73, 74, 77, 77, 78, 79, 82, 83, 84, 87, 90, 93, 138, 140, 181, 181, 293, 299, 312, 326], "q = (1/2, 0, 1/2)": [18, 22, 24, 27, 27, 28, 29, 31, 34, 34, 38, 40, 41, 42, 45, 45, 46, 48, 49, 49, 51, 52, 53, 54, 55, 55, 55, 56, 59, 60, 61, 64, 64, 65, 68, 71, 71, 71, 71, 74, 74, 74, 75, 76, 78, 79, 82, 82, 84, 89, 90, 92, 138, 139, 181, 181, 290, 303, 315, 321], "q = (0, 1/2, 0)": [26, 26, 30, 30, 32, 32, 35, 35, 38, 38, 40, 40, 42, 42, 46, 46, 48, 48, 50, 50, 51, 51, 53, 53, 56, 56, 58, 58, 60, 60, 62, 62, 63, 63, 67, 67, 69, 69, 72, 72, 73, 73, 76, 76, 80, 80, 85, 85, 85, 85, 90, 90, 137, 137, 182, 182, 291, 291, 313, 313], "q = (0, 1/2, 1/2)": [30, 30, 30, 30, 33, 33, 36, 36, 37, 37, 38, 38, 40, 40, 42, 42, 48, 48, 51, 51, 53, 53, 54, 54, 56, 56, 59, 59, 59, 59, 62, 62, 65, 65, 66, 66, 71, 71, 73, 73, 74, 74, 76, 76, 79, 79, 83, 83, 85, 85, 90, 90, 137, 137, 182, 182, 292, 292, 312, 312], "q = (1/2, 1/2, 1/2)": [30, 30, 31, 31, 35, 35, 38, 38, 38, 38, 39, 39, 42, 42, 45, 45, 46, 46, 48, 48, 49, 49, 52, 52, 57, 57, 58, 58, 62, 62, 62, 62, 64, 64, 65, 65, 71, 71, 74, 74, 75, 75, 77, 77, 79, 79, 80, 80, 85, 85, 89, 89, 138, 138, 181, 181, 293, 293, 313, 313], "q = (1/2, 1/2, 0)": [30, 30, 31, 31, 35, 35, 36, 36, 38, 38, 40, 40, 41, 41, 44, 44, 47, 47, 49, 49, 50, 50, 52, 52, 55, 55, 58, 58, 61, 61, 62, 62, 64, 64, 68, 68, 69, 69, 74, 74, 74, 74, 77, 77, 80, 80, 81, 81, 85, 85, 90, 90, 138, 138, 181, 181, 292, 292, 314, 314]}, "dispersion_cm-1": {"(ζ, 0, 0)": {"ζ = 0": [0, 0, 0, 27, 31, 34, 34, 34, 35, 37, 38, 38, 40, 41, 42, 44, 46, 47, 48, 49, 50, 51, 53, 54, 56, 56, 58, 59, 59, 61, 62, 63, 63, 66, 66, 68, 69, 69, 73, 73, 75, 75, 75, 77, 77, 79, 82, 84, 87, 88, 91, 91, 138, 139, 181, 181, 295, 295, 314, 327], "ζ = 1/4*": [10, 12, 18, 25, 31, 32, 32, 34, 36, 37, 38, 38, 39, 40, 40, 42, 46, 47, 50, 50, 51, 52, 53, 54, 54, 56, 57, 59, 60, 61, 62, 64, 64, 65, 66, 68, 69, 70, 72, 73, 74, 75, 75, 76, 78, 80, 82, 84, 85, 87, 90, 92, 138, 140, 181, 181, 293, 298, 313, 327], "ζ = 1/2": [18, 18, 22, 26, 27, 30, 34, 34, 35, 36, 37, 38, 39, 40, 41, 42, 46, 46, 48, 50, 50, 51, 53, 54, 55, 56, 57, 60, 60, 61, 64, 64, 65, 65, 67, 68, 69, 71, 72, 73, 73, 74, 77, 77, 78, 79, 82, 83, 84, 87, 90, 93, 138, 140, 181, 181, 293, 299, 312, 326]}, "(0, ζ, 0)": {"ζ = 0": [0, 0, 0, 27, 32, 33, 34, 34, 35, 37, 38, 38, 40, 40, 42, 44, 46, 47, 48, 49, 50, 51, 53, 54, 55, 56, 57, 59, 59, 61, 62, 63, 64, 64, 66, 68, 69, 69, 72, 73, 75, 75, 76, 77, 77, 79, 83, 84, 88, 91, 91, 97, 138, 139, 181, 182, 294, 295, 314, 319], "ζ = 1/4*": [14, 17, 29, 31, 31, 32, 34, 34, 38, 38, 39, 39, 41, 41, 42, 43, 46, 46, 49, 49, 51, 52, 53, 55, 55, 56, 57, 59, 61, 61, 61, 65, 65, 65, 65, 67, 68, 70, 70, 72, 73, 74, 75, 77, 79, 79, 82, 84, 87, 90, 91, 94, 138, 138, 181, 182, 293, 293, 313, 317], "ζ = 1/2": [26, 26, 30, 30, 32, 32, 35, 35, 38, 38, 40, 40, 42, 42, 46, 46, 48, 48, 50, 50, 51, 51, 53, 53, 56, 56, 58, 58, 60, 60, 62, 62, 63, 63, 67, 67, 69, 69, 72, 72, 73, 73, 76, 76, 80, 80, 85, 85, 85, 85, 90, 90, 137, 137, 182, 182, 291, 291, 313, 313]}, "(0, 0, ζ)": {"ζ = 0": [0, 0, 0, 27, 31, 33, 34, 34, 35, 37, 38, 38, 40, 40, 42, 44, 46, 47, 48, 49, 50, 51, 53, 54, 55, 56, 58, 59, 59, 61, 62, 63, 63, 64, 66, 69, 69, 69, 73, 73, 75, 75, 75, 77, 77, 79, 83, 84, 86, 88, 91, 91, 138, 139, 181, 181, 295, 301, 314, 323], "ζ = 1/4*": [9, 10, 16, 26, 29, 29, 33, 35, 36, 38, 38, 39, 40, 41, 44, 45, 45, 46, 48, 49, 49, 50, 52, 54, 54, 56, 57, 57, 58, 61, 63, 64, 64, 65, 67, 69, 69, 72, 72, 73, 75, 75, 75, 77, 78, 79, 83, 84, 84, 87, 91, 91, 138, 139, 181, 181, 295, 299, 314, 322], "ζ = 1/2": [18, 18, 19, 24, 28, 29, 33, 34, 35, 36, 38, 39, 40, 40, 44, 44, 45, 47, 48, 48, 50, 52, 52, 53, 53, 56, 57, 57, 58, 62, 64, 64, 64, 65, 67, 68, 69, 71, 73, 74, 75, 76, 76, 78, 78, 80, 81, 84, 84, 86, 92, 92, 138, 139, 181, 181, 297, 297, 315, 322]}}, "density_of_states": {"bin_width_cm-1": 20, "percent_of_modes": [1, 18, 28, 28, 10, 0, 3, 0, 0, 3, 0, 0, 0, 0, 3, 3, 1]}, "mean_frequency_cm-1": 80, "mean_frequency_by_element_cm-1": {"Cs": 53, "Al": 244, "Sb": 80}, "debye_temperature_of_the_mean_frequency_K": 154, "widest_gap_cm-1": 108, "branch_groups": [{"branches": 52, "range_cm-1": [0, 97], "kinetic_energy_percent": {"Cs": 69, "Sb": 30}}, {"branches": 2, "range_cm-1": [137, 140], "kinetic_energy_percent": {"Sb": 98}}, {"branches": 2, "range_cm-1": [181, 182], "kinetic_energy_percent": {"Al": 97}}, {"branches": 2, "range_cm-1": [290, 305], "kinetic_energy_percent": {"Al": 88, "Sb": 12}}, {"branches": 2, "range_cm-1": [312, 328], "kinetic_energy_percent": {"Al": 89, "Sb": 11}}], "zero_point_energy_meV_per_atom": 14.9, "vibrational_free_energy_meV_per_atom": {"50 K": 12, "100 K": 0, "200 K": -39, "298 K": -89, "600 K": -290, "1000 K": -615}, "vibrational_entropy_J_per_K_mol_atoms": {"50 K": 15.0, "100 K": 28.8, "200 K": 44.8, "298 K": 54.4, "600 K": 71.7, "1000 K": 84.4}, "isochoric_heat_capacity_J_per_K_mol_atoms": {"50 K": 17.6, "100 K": 21.9, "200 K": 23.9, "298 K": 24.4, "600 K": 24.8, "1000 K": 24.9}, "isochoric_specific_heat_at_298_K_J_per_g_K": 0.205, "mean_on_site_force_constant_N_per_m": {"Cs": 25, "Al": 105, "Sb": 61}, "rms_displacement_along_one_axis_at_298_K_Å": {"Cs": 0.174, "Al": 0.131, "Sb": 0.147}, "rms_displacement_along_one_axis_at_0_K_Å": {"Cs": 0.052, "Al": 0.058, "Sb": 0.047}, "rms_displacement_by_axis_at_298_K_Å": {"Cs": {"a": 0.178, "b": 0.165, "c": 0.177}, "Al": {"a": 0.133, "b": 0.127, "c": 0.131}, "Sb": {"a": 0.143, "b": 0.16, "c": 0.138}}}, "ground_state": {"method": "r²SCAN+rVV10", "program": "dft", "energy_above_hull_meV_per_atom": 0, "magnetic_order": "none"}, "notes_on_the_results": {"notes": ["The zone's boundary is listed only where a wave doubles the cell. The softest mode there has 67% of its kinetic energy on Cs and 32% on Sb, and moves the atoms mostly along b. Cs moves furthest."]}, "run_times": {"this_property": ["r²SCAN+rVV10 single point, 161 runs: from 17 s (20 atoms, 64 k-points) to 2.8 min (40 atoms, 32 k-points) on 16 vCPUs, summing to 2.7 h.", "r²SCAN DFPT permittivity and Born charges with their ground state (20 atoms, 32 k-points, further k-points of its own for the field's response): 2.5 min on 16 vCPUs (AMD EPYC).", "phonopy, phonon spectrum and thermal properties from given force constants (20 atoms): 4 s on 4 vCPUs (AMD EPYC).", "phonopy, phonon density of states from given force constants (20 atoms): 2 s on 4 vCPUs (AMD EPYC).", "phonopy, phonon dispersion from given force constants (20 atoms): 2 s on 4 vCPUs (AMD EPYC).", "Together these used 44 vCPU-hours."]}}